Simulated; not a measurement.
{"formula": "Hf2Pt4Zn3", "space_group": "C2/m", "property": "orbital make-up of the electronic states", "method": {"name": "r²SCAN, with Löwdin's projections of the states", "program": "our DFT code", "known_error": "In our tests on 61 crystals, our DFT code and VASP agreed within 0.05 eV on a centre and 1 point on a share nine times in ten, but another choice of orbitals often changes a share by 10 to 60% of itself, and typically moves a centre by 0.1 eV, or by 0.3 for an early metal's d and 0.7 for a metal's p."}, "notes": ["Our DFT code projects the states on free atoms' orbitals, made orthogonal by Löwdin's method, and our own script averages over energy, so counts and shares are approximate.", "A shell's centre is the mean energy of the middle 80% of its filled states, over all its element's atoms, and its marks are the means around their 10% and 90% points. Its count includes its share of the bonds, so a formally empty shell has one too.", "In our tests against measurement (in arXiv:1505.05245 and arXiv:2007.11150), r²SCAN put the d states of Zn and Cd 1.6 to 3.2 eV too high.", "Energies are from the Fermi level, and states are counted down to −12 eV, or −17 for Hf 5d and Zn 3d. A shell may have gaps between its marks, so its centre is a mean and needn't be a level. Weight in a distant band can pull a mark far out, and the centre too.", "Densities of states are of both spins, and are converged to about 5%, except beside narrow peaks and in dips. Those at the Fermi level are averaged over about 0.1 eV, so beside a steep edge they take in its tail.", "The rest of the states lies in shells that aren't named, such as most elements' outer s, or in no orbital, as between the atoms. Most metals' empty p shells aren't projected on, so their neighbours' counts and shares take in part of that weight.", "These states are calculated without spin–orbit coupling, which would split Hf 5d and Pt 5d."], "values": {"filled_shells": {"Hf 5d": {"electrons_per_atom": 3.3, "centre_eV": -3.6, "lower_mark_eV": -7.0, "upper_mark_eV": -0.7}, "Pt 5d": {"electrons_per_atom": 9.0, "centre_eV": -4.11, "lower_mark_eV": -6.1, "upper_mark_eV": -2.3}, "Zn 3d": {"electrons_per_atom": 9.9, "centre_eV": -7.9, "lower_mark_eV": -8.2, "upper_mark_eV": -7.1}}, "states_at_the_fermi_level_per_eV_per_atom": 0.28, "mean_states_per_eV_per_atom_in_ranges_from_the_fermi_level": {"−1.5 to 0 eV": 0.33, "−0.3 to 0 eV": 0.24, "0 to 0.3 eV": 0.29, "0 to 1.5 eV": 0.45}, "shares_at_the_fermi_level_percent": {"Hf 5d": 39, "Pt 5d": 22, "Zn 3d": 1, "the rest": 38}, "states_at_the_fermi_level_per_eV_per_atom_of_its_element": {"Hf 5d": 0.48, "Pt 5d": 0.14, "Zn 3d": 0.008}}, "structure": {"cell": {"a": 8.701, "b": 4.042, "c": 8.46, "beta": 107.51}, "sites": [["Hf", "4i", 0.3171, 0, 0.7759], ["Pt", "4i", 0.0276, 0, 0.3355], ["Pt", "4i", 0.3435, 0, 0.1101], ["Zn", "2a", 0, 0, 0], ["Zn", "4i", 0.3509, 0, 0.4444]], "relaxed_in": "r²SCAN", "starting_structure": "a calculated one from the Alexandria database"}, "ground_state": {"method": "r²SCAN", "program": "our DFT code", "energy_above_hull_meV_per_atom": 52, "magnetic_order": "none"}, "notes_on_the_results": {"notes": ["Within 1.5 eV of the Fermi level the density of states, per eV and atom and averaged over about 0.1 eV, is highest (0.71) at the upper end of that range. Within 1.5 eV of the Fermi level it is lowest (0.21) at −0.30 eV."]}, "run_times": {"this_property": ["Our DFT code, r²SCAN single point with density of states (9 atoms, 500 k-points, 2,592-point k-mesh for the density of states): 54 s on 16 vCPUs (AMD EPYC)."]}}